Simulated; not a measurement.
{"formula": "C16H16ClNO3", "space_group": "P2_1", "property": "relaxed structure and formation energy", "method": {"name": "r²SCAN+rVV10", "program": "dft", "known_error": "On molecular and organic crystals with hydrogen in our tests, none with a Hubbard U, it put 14 formation energies 0.1 eV per atom below their measured enthalpies, and made volumes 5% too small, on average. Its competing phases and elements may have used any of our builds. Put on one zero, their energies agreed within 0.13 meV per atom in nine of ten, but about one magnetic run in fifty ended in another state."}, "notes": ["The hull is built from a list of measured and predicted phases of these elements, in the same method. Most of those were relaxed by a learned potential and then loosely by DFT, which in a few left the potential's cell as it was.", "The formation energy leaves out zero-point energy, which matters with so much hydrogen.", "The cohesive energy is relative to free atoms, and not to free molecules.", "An organic compound can lie far above the hull and still keep, since its bonds change only over high barriers.", "The groups are judged by their atoms' distances, and leave out bonds to metals.", "A label such as C1 counts that element's sites, in the structure's order.", "The formation energy is relative to graphite, H₂ molecules, O₂ molecules, N₂ molecules and Cl₂ molecules.", "Our list of phases has no other structure of this formula, so none was compared.", "In a crystal of molecules, the gap in r²SCAN+rVV10 was typically 35 to 45% narrower than by G₀W₀ in our tests."], "values": {"formation_energy_eV_per_atom": -0.146, "energy_above_hull_meV_per_atom": 280, "cohesive_energy_eV_per_atom": 4.89, "band_gap_eV": 2.63, "gap_is_direct": false, "least_direct_gap_eV": 2.64, "density_g_per_cm3": 1.45, "volume_Å3_per_atom": 9.45, "magnetic_order": "none", "covalent_groups_of_non_metals_per_formula_unit": {"C16H16ClNO3": 1}, "dimensions_of_bonding": 0, "is_polar": true, "nearest_neighbours_Å": {"C–H": 1.08, "C–N": 1.28, "C–O": 1.35, "C–C": 1.39, "C–Cl": 1.74}, "neighbours": {"C1": "3 C (2 at 1.40 and 1 at 1.45 Å)", "C2, C3, C8, C13, C14 and C16": "1 H at 1.08 Å and 2 C at 1.39 to 1.40 Å (C–C–C 119 to 121°)", "C4, C10 and C12": "3 H at 1.09 to 1.10 Å and 1 O at 1.42 to 1.43 Å", "C5": "1 H at 1.09 Å, 1 N at 1.28 Å and 1 C at 1.45 Å (N–C–C 123°)", "C6, C9 and C11": "1 O at 1.35 to 1.36 Å and 2 C at 1.39 to 1.41 Å", "C7": "2 C at 1.39 Å (122° apart) and 1 Cl at 1.74 Å", "C15": "1 N at 1.40 Å and 2 C at 1.40 Å", "H1, H2, H3, H4, H5, H6, H7, H8, H9, H10, H11, H12, H13, H14, H15 and H16": "1 C at 1.08 to 1.10 Å", "O1, O2 and O3": "2 C at 1.35 to 1.43 Å (114 to 118° apart)", "N": "2 C at 1.28 and 1.40 Å (119° apart)", "Cl": "1 C at 1.74 Å"}, "lowest_mixture_of_other_formulas": [{"formula": "C", "share_of_atoms": 0.392}, {"formula": "H2O", "space_group": "R-3", "share_of_atoms": 0.243, "formation_energy_eV_per_atom": -1.067, "structure_is_from": "the Materials Project"}, {"formula": "CH4", "space_group": "I-43m", "share_of_atoms": 0.203, "formation_energy_eV_per_atom": -0.258, "structure_is_from": "the Materials Project"}, {"formula": "NH4Cl", "space_group": "P-43m", "share_of_atoms": 0.162, "formation_energy_eV_per_atom": -0.706, "structure_is_from": "the Materials Project"}], "energy_above_that_mixture_meV_per_atom": 280}, "structure": {"cell": {"a": 7.23, "b": 7.865, "c": 12.72, "beta": 104.88}, "sites": [["C", "2a", 0.0155, 0, 0.1282], ["C", "2a", 0.0444, 0.482, 0.9851], ["C", "2a", 0.0955, 0.5893, 0.8148], ["C", "2a", 0.1781, 0.4632, 0.2132], ["C", "2a", 0.1965, 0.9224, 0.1845], ["C", "2a", 0.2166, 0.5544, 0.0424], ["C", "2a", 0.2217, 0.1853, 0.5643], ["C", "2a", 0.2397, 0.2672, 0.6632], ["C", "2a", 0.266, 0.6634, 0.8723], ["C", "2a", 0.3208, 0.7948, 0.715], ["C", "2a", 0.3263, 0.6472, 0.9861], ["C", "2a", 0.3384, 0.1472, 0.9572], ["C", "2a", 0.3685, 0.1872, 0.512], ["C", "2a", 0.4113, 0.346, 0.7129], ["C", "2a", 0.435, 0.8438, 0.3354], ["C", "2a", 0.4611, 0.7681, 0.4379], ["H", "2a", 0.0422, 0.9081, 0.9737], ["H", "2a", 0.0453, 0.5989, 0.7272], ["H", "2a", 0.0344, 0.5183, 0.1973], ["H", "2a", 0.1195, 0.2711, 0.6995], ["H", "2a", 0.1668, 0.3271, 0.1953], ["H", "2a", 0.1789, 0.8534, 0.6956], ["H", "2a", 0.2525, 0.4837, 0.2982], ["H", "2a", 0.2253, 0.2221, 0.9044], ["H", "2a", 0.2781, 0.8645, 0.1324], ["H", "2a", 0.3161, 0.6803, 0.6658], ["H", "2a", 0.3179, 0.1461, 0.0393], ["H", "2a", 0.348, 0.1251, 0.4338], ["H", "2a", 0.3388, 0.0175, 0.9264], ["H", "2a", 0.343, 0.7707, 0.476], ["H", "2a", 0.424, 0.8851, 0.6988], ["H", "2a", 0.4261, 0.4096, 0.7901], ["O", "2a", 0.2894, 0.5466, 0.1513], ["O", "2a", 0.3847, 0.7559, 0.828], ["O", "2a", 0.4854, 0.7301, 0.0433], ["N", "2a", 0.2571, 0.9182, 0.2886], ["Cl", "2a", 0.0111, 0.0762, 0.5055]], "relaxed_in": "r²SCAN+rVV10", "before_relaxation": {"source": "a measured one from the Crystallography Open Database", "space_group": "P2_1", "cell": {"a": 7.201, "b": 8.187, "c": 12.973, "beta": 105.05}, "sites": [["C", "2a", 0.0211, 0, 0.1332], ["C", "2a", 0.0392, 0.4829, 0.9767], ["C", "2a", 0.0855, 0.591, 0.8111], ["C", "2a", 0.1767, 0.4613, 0.2017], ["C", "2a", 0.2015, 0.9209, 0.1896], ["C", "2a", 0.2081, 0.5588, 0.0342], ["C", "2a", 0.2161, 0.1806, 0.5662], ["C", "2a", 0.233, 0.265, 0.6612], ["C", "2a", 0.2528, 0.6675, 0.8685], ["C", "2a", 0.3098, 0.7935, 0.7132], ["C", "2a", 0.3141, 0.6517, 0.9792], ["C", "2a", 0.3521, 0.1507, 0.9559], ["C", "2a", 0.3676, 0.1809, 0.5172], ["C", "2a", 0.4039, 0.3432, 0.7092], ["C", "2a", 0.4422, 0.8416, 0.3362], ["C", "2a", 0.4644, 0.7617, 0.4346], ["H", "2a", 0.0352, 0.9188, 0.9866], ["H", "2a", 0.044, 0.6005, 0.7348], ["H", "2a", 0.0449, 0.4964, 0.1821], ["H", "2a", 0.127, 0.269, 0.6932], ["H", "2a", 0.183, 0.3469, 0.1869], ["H", "2a", 0.1868, 0.8467, 0.6971], ["H", "2a", 0.2308, 0.4805, 0.2765], ["H", "2a", 0.2463, 0.2135, 0.9145], ["H", "2a", 0.2763, 0.8673, 0.1482], ["H", "2a", 0.2992, 0.6926, 0.6744], ["H", "2a", 0.3354, 0.1333, 0.0262], ["H", "2a", 0.3547, 0.1253, 0.4506], ["H", "2a", 0.3568, 0.0472, 0.9219], ["H", "2a", 0.361, 0.7634, 0.4688], ["H", "2a", 0.4017, 0.8631, 0.693], ["H", "2a", 0.416, 0.3997, 0.7755], ["O", "2a", 0.2823, 0.5507, 0.1419], ["O", "2a", 0.3717, 0.7609, 0.8248], ["O", "2a", 0.4726, 0.737, 0.0364], ["N", "2a", 0.264, 0.9198, 0.2915], ["Cl", "2a", 0.0079, 0.0726, 0.5094]]}}, "measured": ["Measured at 120 K: a = 7.201 Å, b = 8.187 Å, c = 12.973 Å and β = 105.05° (Acta Crystallographica E, 2009; COD 2220719). The relaxed volume is 5.3% smaller. In the measured cell, the relaxed fractional coordinates put every atom but H within 0.15 Å of its measured place, and every H within 0.30 Å. A measured place of H is often rough, above all where it was found with X-rays, which hardly see H and put it too near the atom that it is bonded to."], "notes_on_the_results": {"notes": ["DFT reaches this structure both by itself and after a learned potential has taken the relaxation's first steps. No distortion of lower symmetry was looked for, except any that an order of spins or orbitals brings, so the crystal may be unstable against one.", "Its volume ends 5% smaller than in the measured structure from which it began. The calculation leaves out thermal and zero-point expansion.", "The strongest bonds, judged by their lengths, form separate C₁₆H₁₆O₃NCl groups, and the shortest contact between those is H–O at 2.35 Å. Between atoms other than H it is C–O at 3.08 Å.", "No moments survive from a start with parallel spins.", "The band gap is indirect, from Γ to a point near k = (0.1, 0, −0.52). At their nearest, the two edges' k-points lie 0.26 Å⁻¹ apart. The least direct gap lies at Γ. Here k is in the reciprocal axes of the conventional cell."]}, "run_times": {"relaxation_and_ground_state": ["The learned potential PET-MAD, first guess at the structure, which DFT may not use (74 atoms): 64 s on 4 vCPUs (AMD EPYC).", "r²SCAN+rVV10 single point, 2 runs (74 atoms, 18 k-points, spin-polarised): 29 to 46 s each on 16 vCPUs (Intel Xeon).", "r²SCAN+rVV10 relaxation, 4 runs (74 atoms): from 22 s (12 k-points, 8 steps) to 60 s (18 k-points, 15 steps) on 16 vCPUs, summing to 2.9 min.", "r²SCAN+rVV10 single point with band energies, 3 runs (74 atoms, 18 k-points): from 21 s (bands at 42 k-points) to 32 s (bands at 11 k-points) on 16 vCPUs, summing to 76 s.", "Together these used 91 vCPU-minutes."]}}